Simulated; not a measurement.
{"formula": "CaY2S4", "space_group": "Pnma", "property": "Seebeck coefficient against doping and temperature", "of": {"carriers": "electrons"}, "method": {"name": "Boltzmann equation at a constant relaxation time, on HSE06's bands with spin–orbit coupling, as our own script fitted them to its levels and r²SCAN's", "program": "The DFT code and BoltzTraP2 26.3.1", "known_error": "In our only tests with gaps over 1 eV in r²SCAN, on three oxides and TiCoSb, whose gaps reach 2.2 eV, it fell short of all 14 measured coefficients, typically by a third. Our checks add no k-points between the lines that a note describes, so a value can occasionally be off by several times what they show, above all where many bands cross near an edge, as in a supercell."}, "notes": ["Each mass is that of one parabolic band with as many electrons and the same conductivity or Seebeck coefficient.", "The values without an axis are for grains of all orientations side by side.", "While one sign of carrier conducts, the coefficient depends on how the relaxation time changes with energy, and not on its length. The second set of values has scattering in proportion to the density of states, which in doped crystals missed measurements by more, nearly always falling short, and sometimes had the wrong sign.", "The highest power factor is sought among the dopings of 10¹⁷ to 10²¹ per cm³ that give the coefficient the carriers' own sign, and leave the Fermi level within 0.5 eV of the gap.", "Doping only moves the Fermi level in the static crystal's bands, which is crude at 10²¹ per cm³. Phonon drag and polarons are left out, and whether the crystal can be so doped or so heated isn't calculated.", "The remaining notes are on the crystal's structure and ground state.", "The gap in r²SCAN is typically 20 to 30% too narrow, by our tests."], "caution": "Some of these results are doubtful; see the notes after them.", "values": {"net_doping_per_cm3": [1e+18, 1e+19, 1e+20, 1e+21], "seebeck_coefficient_microvolt_per_K": {"300 K": [-421, -229, -77, null], "600 K": [-511, -315, -137, null], "900 K": [-563, -366, -179, null]}, "seebeck_coefficient_with_scattering_by_density_of_states_microvolt_per_K": {"300 K": [-377, -188, -51, null], "600 K": [-464, -269, -99, null], "900 K": [-515, -318, -136, null]}, "seebeck_coefficient_by_axis_microvolt_per_K": {"a": {"300 K": [-420, -228, -76, null], "600 K": [-511, -315, -138, null], "900 K": [-562, -365, -178, null]}, "b": {"300 K": [-421, -228, -76, null], "600 K": [-510, -314, -136, null], "900 K": [-564, -367, -181, null]}, "c": {"300 K": [-424, -232, -83, null], "600 K": [-516, -320, -139, null], "900 K": [-564, -366, -176, null]}}, "conductivity_over_relaxation_time_1e18_per_ohm_m_s": {"300 K": [0.058, 0.57, 5.6, null], "600 K": [0.056, 0.56, 5.5, null], "900 K": [0.055, 0.54, 5.3, null]}, "conductivity_over_relaxation_time_by_axis_1e18_per_ohm_m_s": {"a": {"300 K": [0.049, 0.49, 4.7, null], "600 K": [0.048, 0.48, 4.7, null], "900 K": [0.047, 0.46, 4.5, null]}, "b": {"300 K": [0.1, 1.0, 9.5, null], "600 K": [0.097, 0.96, 9.3, null], "900 K": [0.094, 0.93, 9.1, null]}, "c": {"300 K": [0.024, 0.24, 2.4, null], "600 K": [0.024, 0.24, 2.4, null], "900 K": [0.023, 0.23, 2.3, null]}}, "fermi_level_above_the_conduction_band_bottom_eV": {"300 K": [-0.06, 0.01, 0.13, null], "600 K": [-0.18, -0.05, 0.11, null], "900 K": [-0.31, -0.13, 0.08, null]}, "conductivity_mass_in_electron_masses": {"300 K": [0.49, 0.49, 0.51, null], "600 K": [0.5, 0.5, 0.52, null], "900 K": [0.52, 0.52, 0.53, null]}, "seebeck_mass_in_electron_masses": {"300 K": [0.57, 0.57, 0.58, null], "600 K": [0.57, 0.57, 0.58, null], "900 K": [0.57, 0.57, 0.57, null]}, "highest_power_factor_over_relaxation_time_1e10_W_per_m_K2_s": {"300 K": 3.7, "600 K": 10, "900 K": 18}, "doping_at_that_power_factor_per_cm3": {"300 K": 4e+19, "600 K": 1e+20, "900 K": 2e+20}, "seebeck_coefficient_at_that_power_factor_microvolt_per_K": {"300 K": -133, "600 K": -132, "900 K": -146}, "gap_of_these_bands_eV": 2.46}, "structure": {"cell": {"a": 12.997, "b": 3.898, "c": 13.133}, "sites": [["Ca", "4c", 0.1298, 0.25, 0.0819], ["Y", "4c", 0.3541, 0.25, 0.2967], ["Y", "4c", 0.3917, 0.25, 0.9168], ["S", "4c", 0.0288, 0.25, 0.8824], ["S", "4c", 0.2442, 0.25, 0.4744], ["S", "4c", 0.2821, 0.25, 0.737], ["S", "4c", 0.4672, 0.25, 0.1173]], "relaxed_in": "r²SCAN", "starting_structure": "a calculated one from the Materials Project"}, "ground_state": {"method": "r²SCAN", "program": "dft", "energy_above_hull_meV_per_atom": 0, "magnetic_order": "none"}, "notes_on_the_results": {"notes": ["The bands are r²SCAN's, corrected by a fit to HSE06's own levels at 34 k-points. Near the edges the fit misses a point that is left out of it by about 2 meV, on average.", "The bands have a gap of 2.46 eV, against a gap of 1.92 eV in r²SCAN with spin–orbit coupling.", "The sums count the calculated bands' states within 1.2 eV of the band edges, with BoltzTraP2's limit on the Fermi function's argument (fd._FD_XMAX) set to 60. For the second set, our script finds the mean squared velocity at each energy in bins of 0.005 meV, on up to eight randomly shifted k-meshes.", "BoltzTraP2 interpolated the bands from 477 k-points that symmetry leaves distinct, and misses further points near the edges by about 3 meV. The crystal's lattice planes lie up to 13.1 Å apart, so each k-point near a band edge was put on a line of 16 across the zone, at right angles to those planes. As a check, the sums were repeated with lines of half as many, and with a Fourier series that is smoother from one line to the next, each time with other random shifts. That changes the given tables of Seebeck coefficients and conductivities by 5% or less, with a coefficient's size taken as at least 86 μV/K and at most 500.", "A null Seebeck coefficient at one doping is where the Fermi level would lie over 0.5 eV beyond the gap, which wasn't calculated.", "The remaining notes are on the crystal's structure and ground state.", "Learned potentials relaxed some other structures of this formula and put them higher, and DFT didn't calculate them, so one may still be lower."]}, "run_times": {"this_property": ["r²SCAN+SOC single point with band energies, 5 runs (28 atoms, 20 k-points): from 24 s (bands at 4 k-points) to 91 s (bands at 60 k-points) on 16 vCPUs (AMD EPYC), summing to 4.9 min.", "Gaussian-process model of a hybrid's correction to the bands, 3 runs: 1 to 2 s each on 4 vCPUs (AMD EPYC), summing to 4 s.", "HSE06+SOC single point with band energies, 4 runs (28 atoms, 6 k-points, light settings): from 2.1 min (bands at 6 k-points) to 3.2 min (bands at 9 k-points) on 32 vCPUs (AMD EPYC), summing to 11 min.", "r²SCAN+SOC single point with band energies, 6 runs (28 atoms, 20 k-points): from 1.7 min to 4.1 min (both of those: bands at 58 k-points) on 16 vCPUs (Intel Xeon), summing to 18 min.", "BoltzTraP2, band interpolation and Boltzmann transport, 3 runs (28 atoms, 23 bands): from 14 s to 24 s (both of those: 477 irreducible k-points) on 4 vCPUs (AMD EPYC), summing to 55 s.", "Together these used 12 vCPU-hours."]}}